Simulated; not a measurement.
{"formula": "C13H22O", "space_group": "P-1", "property": "band gap", "method": {"name": "HSE06, without phonons or spin–orbit coupling, but for the values that name the coupling", "program": "dft", "known_error": "In our tests on crystals of molecules or rare-gas atoms, HSE06's gap was 2 to 4.6 eV narrower than our G₀W₀'s and 3.8 narrower than one measured band gap, though 0.3 above one edge of absorption."}, "notes": ["Coordinates of k are in the reciprocal axes of the conventional cell."], "structure": {"cell": {"a": 6.238, "b": 7.063, "c": 13.783, "alpha": 80.99, "beta": 80.47, "gamma": 82.22}, "sites": [["C", "2i", 0.0096, 0.2621, 0.4338], ["C", "2i", 0.0206, 0.3145, 0.2136], ["C", "2i", 0.0463, 0.6912, 0.1709], ["C", "2i", 0.0655, 0.2626, 0.9229], ["C", "2i", 0.1354, 0.4808, 0.1768], ["C", "2i", 0.1248, 0.2716, 0.7386], ["C", "2i", 0.212, 0.2969, 0.2613], ["C", "2i", 0.228, 0.8199, 0.163], ["C", "2i", 0.235, 0.2542, 0.3698], ["C", "2i", 0.3654, 0.3834, 0.1753], ["C", "2i", 0.3748, 0.392, 0.3993], ["C", "2i", 0.3508, 0.0474, 0.3844], ["C", "2i", 0.4734, 0.2661, 0.094], ["H", "2i", 0.0281, 0.2168, 0.5118], ["H", "2i", 0.0925, 0.8335, 0.5877], ["H", "2i", 0.0498, 0.7129, 0.0101], ["H", "2i", 0.0763, 0.5922, 0.5731], ["H", "2i", 0.05, 0.3005, 0.6707], ["H", "2i", 0.1352, 0.1113, 0.9314], ["H", "2i", 0.156, 0.9698, 0.161], ["H", "2i", 0.1974, 0.353, 0.917], ["H", "2i", 0.1936, 0.1203, 0.7474], ["H", "2i", 0.2569, 0.3627, 0.7298], ["H", "2i", 0.3158, 0.7845, 0.227], ["H", "2i", 0.302, 0.542, 0.3865], ["H", "2i", 0.2581, 0.9467, 0.3608], ["H", "2i", 0.3469, 0.807, 0.0961], ["H", "2i", 0.3529, 0.1991, 0.0659], ["H", "2i", 0.363, 0.0027, 0.463], ["H", "2i", 0.387, 0.3564, 0.4785], ["H", "2i", 0.4043, 0.8454, 0.8781], ["H", "2i", 0.4782, 0.4682, 0.1971], ["H", "2i", 0.54, 0.3791, 0.3579], ["H", "2i", 0.5575, 0.3581, 0.0323], ["H", "2i", 0.515, 0.0394, 0.3419], ["O", "2i", 0.1606, 0.7401, 0.776]], "relaxed_in": "r²SCAN+rVV10", "starting_structure": "a measured one from the Crystallography Open Database"}, "values": {"band_gap_eV": 6.16, "gap_type": "direct", "valence_top_at": "zone-boundary point k = (0, 0, 0.5)", "conduction_bottom_at": "zone-boundary point k = (0, 0, 0.5)", "least_direct_gap_eV": 6.16, "band_gap_with_spin_orbit_eV": 6.16}, "ground_state": {"method": "r²SCAN+rVV10", "program": "dft", "energy_above_hull_meV_per_atom": 133, "band_gap_eV": 4.96, "magnetic_order": "none"}, "notes_on_the_results": {"notes": ["The valence bands are as high at Γ, to within 0.01 eV.", "Spin–orbit coupling doesn't change the gap in r²SCAN on this structure, and so is taken not to change HSE06's.", "The remaining notes are on the crystal's structure and ground state.", "Its volume ends 8% smaller than in the measured structure from which it began. The calculation leaves out thermal and zero-point expansion."]}, "run_times": {"this_property": ["HSE06 single point with band energies (72 atoms, 12 k-points, bands at 6 k-points): 88 s on 16 vCPUs (Intel Xeon).", "r²SCAN single point, 2 runs (72 atoms): 7 s (24 k-points) and 25 s (72 k-points) on 16 vCPUs.", "r²SCAN single point with band energies, 3 runs (72 atoms, 24 k-points): from 10 s (bands at 44 k-points) to 67 s (bands at 103 k-points) on 16 vCPUs, summing to 94 s.", "r²SCAN+SOC single point with band energies (72 atoms, 24 k-points, with a search for the band edges over many further k-points): 38 s on 16 vCPUs (Intel Xeon).", "Together these used 67 vCPU-minutes.", "Of these, the runs added for a study of the band edges with spin–orbit coupling (methods run: r²SCAN, r²SCAN+SOC) used 44 vCPU-minutes.", "A calculation may also rest on runs that weren't added for it."]}}